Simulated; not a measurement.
{"formula": "SrGa2Al2", "space_group": "I4/mmm", "property": "relaxed structure and formation energy", "method": {"name": "r²SCAN", "program": "dft", "known_error": "On alloys and other crystals with few anions or none in our tests, it missed measured formation enthalpies by 0.05 eV per atom and volumes by 1.5% on average. Its competing phases and elements may have used any of our builds. Put on one zero, their energies agreed within 0.13 meV per atom in nine of ten, but about one magnetic run in fifty ended in another state."}, "notes": ["A learned potential took the relaxation's first steps, and DFT finished it. No distortion of lower symmetry was looked for, except any that an order of spins or orbitals brings, so the crystal may be unstable against one.", "The hull is built from a list of measured and predicted phases of these elements, in the same method. Most of those were relaxed by a learned potential and then loosely by DFT, which in a few left the potential's cell as it was.", "The states at the Fermi level are averaged over about 0.1 eV.", "The formation energy is relative to fcc Sr (ferromagnetic in r²SCAN, unlike the real metal; the moments lower that metal by about 8 meV per Sr atom), α-Ga and fcc Al."], "values": {"formation_energy_eV_per_atom": -0.366, "energy_above_hull_meV_per_atom": 68, "cohesive_energy_eV_per_atom": 3.3, "band_gap_eV": 0.0, "states_at_fermi_level_per_eV_per_atom": 0.22, "unenhanced_sommerfeld_coefficient_mJ_per_K2_per_mol_of_atoms": 0.52, "density_g_per_cm3": 4.29, "volume_Å3_per_atom": 21.74, "magnetic_order": "none", "dimensions_of_bonding": 3, "is_polar": false, "nearest_neighbours_Å": {"Al–Al": 2.61, "Ga–Al": 2.64, "Sr–Al": 3.43}, "neighbours": {"Sr": "8 Al at 3.43 Å and 8 Ga at 3.51 Å", "Ga": "4 Al at 2.64 Å, 4 Ga at 3.17 Å and 4 Sr at 3.51 Å [distorted cuboctahedron]", "Al": "1 Al at 2.61 Å, 4 Ga at 2.64 Å and 4 Sr at 3.43 Å"}, "lowest_mixture_of_other_formulas": [{"formula": "Sr2Ga3Al5", "space_group": "Ibam", "share_of_atoms": 0.75, "formation_energy_eV_per_atom": -0.38, "structure_is_from": "Alexandria"}, {"formula": "Sr2Ga7Al", "space_group": "P-4m2", "share_of_atoms": 0.25, "formation_energy_eV_per_atom": -0.462, "structure_is_from": "Alexandria"}], "energy_above_that_mixture_meV_per_atom": 35}, "structure": {"cell": {"a": 4.483, "c": 10.816}, "sites": [["Sr", "2a", 0, 0, 0], ["Ga", "4d", 0, 0.5, 0.25], ["Al", "4e", 0, 0, 0.3793]], "relaxed_in": "r²SCAN", "before_relaxation": {"source": "a calculated one from the Alexandria database", "space_group": "I4/mmm", "cell": {"a": 4.494, "c": 10.95}, "sites": [["Sr", "2a", 0, 0, 0], ["Ga", "4d", 0, 0.5, 0.25], ["Al", "4e", 0, 0, 0.3806]]}}, "notes_on_the_results": {"notes": ["The crystal lies 68 meV per atom above another structure of this formula, one from the Materials Project in space group I4/mmm too but with its atoms arranged differently. That structure has a formation energy of −0.433 eV per atom and 20.9 Å³ per atom, and is listed with 5 atoms in its primitive cell. On its own mesh of k-points, that structure's gap is zero in r²SCAN.", "No moments survive from a start with parallel spins.", "Its electrons could fill whole bands, but these overlap the next by at least 1.14 eV."]}, "run_times": {"relaxation_and_ground_state": ["The learned potential PET-MAD, first guess at the structure, which DFT may not use (5 atoms): 11 s on 4 vCPUs (Intel Xeon).", "r²SCAN single point, 4 runs (5 atoms): from 4 s (288 k-points, light settings) to 7 s (864 k-points) on 4 vCPUs (AMD EPYC), summing to 22 s.", "r²SCAN relaxation (5 atoms, 400 k-points, 5 steps): 7 s on 4 vCPUs (AMD EPYC).", "r²SCAN single point with band energies (5 atoms, 400 k-points, bands at 184 k-points): 10 s on 4 vCPUs (AMD EPYC).", "Together these used 3.3 vCPU-minutes."]}}